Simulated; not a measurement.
{"formula": "Y2IrSi2", "space_group": "C2/m", "property": "electric field gradients and quadrupole couplings", "method": {"name": "r²SCAN", "program": "dft", "known_error": "These runs use the DFT code's usual PAW data, as the ground state did."}, "notes": ["The gradients are for atoms at rest. Vzz is the tensor's principal value of largest size. A coupling is the size of eQVzz/h, for the isotope's tabulated quadrupole moment Q (Stone, IAEA, INDC(NDS)-0833, 2021). A site's number counts its element's sites in the structure's order.", "Spin–orbit coupling is left out, which can move the gradients at and beside Ir. In our tests it moved some heavy elements' by next to nothing, and Bi's in Bi₂Se₃ by over half.", "The gradients are those of the magnetic state, whose order, uneven filling of the orbitals or slight distortion can give a site a gradient or an asymmetry that the structure's symmetry forbids. Where it makes a site's atoms differ, the largest is given. An NQR line leaves out the hyperfine field of that order, which would split it.", "The remaining notes are on the crystal's structure and ground state.", "r²SCAN can give a metal moments that are too large, or that the real one lacks, and can choose the wrong order."], "caution": "Some of these results are doubtful; see the notes after them.", "structure": {"cell": {"a": 10.656, "b": 4.197, "c": 10.041, "beta": 119.28}, "sites": [["Y", "4i", 0.0067, 0, 0.1793], ["Y", "4i", 0.1854, 0, 0.6041], ["Ir", "4i", 0.2725, 0, 0.1223], ["Si", "4i", 0.3556, 0, 0.9346], ["Si", "4i", 0.4951, 0, 0.6251]], "relaxed_in": "r²SCAN", "starting_structure": "a calculated one, made by putting other elements into a structure from the Materials Project or the Crystallography Open Database and relaxing it with the learned potential PET-OMat"}, "values": {"sites": {"Y1": {"Vzz_1e21_V_per_m2": -1.94, "asymmetry": 0.25}, "Y2": {"Vzz_1e21_V_per_m2": -4.13, "asymmetry": 0.3}, "Ir": {"Vzz_1e21_V_per_m2": 13.3, "asymmetry": 0.82, "Vzz_axis": "along c", "isotope": "191Ir", "quadrupole_coupling_size_MHz": 263, "highest_NQR_line_MHz": 146}, "Si1": {"Vzz_1e21_V_per_m2": 2.91, "asymmetry": 0.65}, "Si2": {"Vzz_1e21_V_per_m2": 2.84, "asymmetry": 0.84}}}, "ground_state": {"method": "r²SCAN", "program": "dft", "energy_above_hull_meV_per_atom": 0, "magnetic_order": "ferromagnetic"}, "notes_on_the_results": {"notes": ["By Löwdin's projections in the DFT code, Ir's d orbitals hold 8.07 electrons, and dxy + dx²−y² − (dxz + dyz)/2 − dz² is +0.06, with z along the axis of Vzz. These counts move charge from anions to cations, so they compare only between sites with like neighbours, and to about 0.03 electron. A positive imbalance makes Vzz more positive, but uneven p orbitals, which aren't counted, often outweigh it.", "The gradient at Ir is less sure than the known error says.", "At Y1, Y2, Si1 and Si2, a coarser mesh of k-points may change the gradient by up to a quarter, or by 0.04 × 10²¹ V/m² where it is small.", "Where the asymmetry is near 1, Vzz's sign and axis say little."]}, "run_times": {"this_property": ["r²SCAN single point with electric field gradients (10 atoms, 2,160 k-points, spin-polarised): 6.6 min on 16 vCPUs (Intel Xeon).", "r²SCAN single point with electric field gradients on a coarser k-mesh as a check (10 atoms, 1,080 k-points, spin-polarised): 83 s on 16 vCPUs (Intel Xeon).", "r²SCAN single point (10 atoms, 576 k-points, spin-polarised): 60 s on 16 vCPUs (AMD EPYC).", "Together these used 2.4 vCPU-hours."]}}